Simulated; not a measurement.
{"formula": "GeAs2Te4", "space_group": "Pnma", "property": "refractive index and optical absorption", "method": {"name": "r²SCAN+rVV10 by independent particles, moved to HSE06's gap, without excitons, local fields, phonons or spin–orbit coupling", "program": "dft", "known_error": "In our tests on 54 crystals with direct gaps over 1.2 eV, it missed the refractive index measured below the gap by 3% on average, while Abbe numbers were about a quarter too high, and absorption near the edge was often only half the measured."}, "notes": ["Local fields would lower the index and the absorption most for light polarised perpendicular to its chains.", "Coordinates of k are in the reciprocal axes of the conventional cell.", "The remaining notes are on the crystal's structure and ground state.", "Without spin–orbit coupling, a narrow gap in r²SCAN+rVV10 of a compound of Sb, Te, Hg or Tl can be too wide as well as too narrow."], "caution": "Some of these results are doubtful; see the notes after them.", "values": {"refractive_index_at_long_wavelengths": 5.49, "electronic_permittivity": 30.1, "refractive_index_at_589_nm": 4.97, "refractive_index_at_589_nm_by_polarisation": {"along a": 5.4, "along b": 4.48, "along c": 5.48}, "birefringence_at_long_wavelengths": 1.772, "birefringence_at_589_nm": 0.994, "abbe_number": null, "onset_of_direct_absorption_at_1_per_μm_eV": 1.03, "onset_above_band_gap_eV": 0.17, "onset_of_direct_absorption_at_10_per_μm_eV": 1.12, "direct_absorption_at_589_nm_per_μm": 92, "efficiency_of_an_ideal_solar_cell_0.5_μm_thick_by_direct_absorption_percent": 24.6}, "structure": {"cell": {"a": 14.065, "b": 4.063, "c": 14.317}, "sites": [["Ge", "4c", 0.0985, 0.25, 0.0616], ["As", "4c", 0.3024, 0.25, 0.3261], ["As", "4c", 0.4027, 0.25, 0.9403], ["Te", "4c", 0.0323, 0.25, 0.8829], ["Te", "4c", 0.2404, 0.25, 0.4999], ["Te", "4c", 0.3071, 0.25, 0.7566], ["Te", "4c", 0.4742, 0.25, 0.1225]], "relaxed_in": "r²SCAN+rVV10", "starting_structure": "a calculated one from the Alexandria database"}, "ground_state": {"method": "r²SCAN+rVV10", "program": "dft", "energy_above_hull_meV_per_atom": 29, "magnetic_order": "none"}, "notes_on_the_results": {"notes": ["Every transition is moved up by 0.24 eV, which makes the least direct gap 1.03 eV, as in HSE06. The band gap in HSE06 is 0.87 eV, and without phonons nothing is absorbed between the two.", "The transition across r²SCAN+rVV10's least direct gap, at a point near k = (0.02, 0.05, 0.42), is allowed: its Kane energy 2|p|²/m is 1.06 eV, as a mean over polarisations (2.2 along a, 0.37 along b and 0.58 along c). That is summed over the 2 transitions within about 0.03 eV of the lowest. Another strong transition lies only 0.09 eV higher, and isn't counted.", "The polarisations' onsets lie close together: their spread, from where one reaches 1 per μm to where all do, is 0.03 eV.", "Up to 8 eV, the mean ε₂, smoothed by 0.1 eV, has a peak of 45 at 2.0 eV.", "Light of 589 nm lies above the direct gap, so the index there is the real part of a complex one, which we haven't tested and which can change fast with the wavelength. The mean index doesn't rise from 656 nm to 486, where it is 6.09 and 4.01, so it has no Abbe number.", "Sunlight (AM1.5G) offers 52.1 mA/cm² above the band gap of 0.87 eV, of which a film 500 nm thick on a mirror, with no reflection at its front, absorbs 46.3 by direct transitions. With only the radiative loss of a perfect absorber with that gap, a film's efficiency would be 24.6%.", "Spin–orbit coupling, which is left out, narrows the least direct gap by 0.13 eV, and may move the onsets by as much.", "The onsets share the error of HSE06's gap. In our tests on 27 semiconductors to which it gave under 1 eV, HSE06 missed the measured gap by 0.2 eV on average.", "The remaining notes are on the crystal's structure and ground state.", "Another structure of this formula, one from the Materials Project in space group R-3m, whose strongest bonds, judged by their lengths, form layers, lies 6 meV per atom below the crystal."]}, "run_times": {"this_property": ["HSE06 single point with band energies (28 atoms, 10 k-points, bands at 9 k-points): 45 s on 32 vCPUs (AMD EPYC).", "r²SCAN+rVV10 single point with independent-particle optics (28 atoms, 40 k-points, 20-point k-mesh for the optics, 360 bands, k·p interpolation between the k-points): 67 s on 16 vCPUs (AMD EPYC).", "r²SCAN+rVV10 single point with independent-particle optics (28 atoms, 40 k-points, 1 k-point for the optics, 44 empty bands): 52 s on 16 vCPUs (AMD EPYC).", "Together these used 56 vCPU-minutes."]}}